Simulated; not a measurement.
{"formula": "Sr3CaIr2O9", "space_group": "P2_1/c", "property": "phonon spectrum", "method": {"name": "harmonic phonons by finite displacements in r²SCAN", "program": "The DFT code for the forces and phonopy 4.13 for the interpolation, with our own scripts for the force constants and sums", "known_error": "In our tests on crystals that r²SCAN makes magnetic metals, the highest optical frequency at Γ, without any longitudinal shift, was typically 4% from the measured one and at worst 19% (12 crystals), but it gave a stable ferromagnet (hcp Co) a large imaginary mode in two programs."}, "notes": ["The force constants are from frozen waves at 8 distinct wavevectors, on a superlattice that is at least 11 Å across.", "The electrons are smeared by 0.15 eV, which weakens any anomaly that comes from the Fermi surface.", "The sums over the modes are given whether or not the crystal survives to each temperature, and leave out anharmonicity, thermal expansion, the electrons' part and the spins' part.", "The k-points can move a metal's low modes far: in our tests a denser mesh raised one by half in one metal, and made a large imaginary one real in another.", "The spectrum is that of this magnetic state, and weak moments that the real metal lacks could hide an instability.", "An instability that the Fermi surface causes between the calculated wavevectors could be missed, as could a weak one to a uniform strain.", "The Debye temperature is that of a Debye spectrum with the same mean frequency, and can lie far from the usual one, which rests on the sound waves.", "The dispersion's lines are in the reciprocal axes of the conventional cell, and run from Γ up to the wave that doubles the primitive cell. A point with * is interpolated, which is least sure for the lowest branches, and can make a real mode imaginary. Only the lowest and the highest modes are listed, and … stands for the rest.", "Wavevectors q are in the reciprocal axes of the conventional cell.", "The values leave out spin–orbit coupling.", "The remaining notes are on the crystal's structure and ground state.", "Without a U, r²SCAN can turn an insulating oxide or halide with moments into a metal.", "The magnetic orders were compared without spin–orbit coupling, which is strong on Ir, and can change which is lowest.", "r²SCAN can give a metal moments that are too large, or that the real one lacks, and can choose the wrong order."], "caution": "Some of these results are doubtful; see the notes after them.", "structure": {"cell": {"a": 13.998, "b": 5.72, "c": 9.877, "beta": 89.95}, "sites": [["Sr", "4e", 0.0789, 0.034, 0.6686], ["Sr", "4e", 0.2521, 0.5342, 0.496], ["Sr", "4e", 0.4168, 0.0318, 0.3339], ["Ca", "2a", 0, 0, 0], ["Ca", "2b", 0.5, 0, 0], ["Ir", "4e", 0.1717, 0.5013, 0.8315], ["Ir", "4e", 0.3276, 0.0024, 0.665], ["O", "4e", 0.0712, 0.1971, 0.3986], ["O", "4e", 0.0947, 0.7308, 0.3744], ["O", "4e", 0.1147, 0.0125, 0.1559], ["O", "4e", 0.2255, 0.512, 0.0221], ["O", "4e", 0.2497, 0.2158, 0.7852], ["O", "4e", 0.2749, 0.7148, 0.7605], ["O", "4e", 0.3832, 0.2321, 0.0774], ["O", "4e", 0.4056, 0.6983, 0.0548], ["O", "4e", 0.4272, 0.0117, 0.799]], "relaxed_in": "r²SCAN", "starting_structure": "a measured one from the Crystallography Open Database"}, "values": {"has_imaginary_modes": false, "highest_frequency_cm-1": 767, "optical_frequencies_at_gamma_cm-1": [64, 67, 67, 70, 76, 81, 85, 86, 86, 90, 92, 94, 95, 98, 98, 102, 102, 102, 105, 105, 106, 108, 109, 110, 112, 114, 117, 117, 118, 120, 122, 122, 125, 127, 132, 132, 134, 134, 136, 138, 140, 142, 142, 145, 145, 147, 147, 149, 150, 150, 154, 157, 160, 162, 164, 164, 168, 170, 172, 177, 181, 187, 190, 192, 204, 205, 205, 212, 220, 234, 238, 239, 244, 245, 249, 257, 260, 261, 266, 268, 271, 275, 277, 281, 281, 283, 285, 287, 288, 292, 293, 299, 300, 301, 304, 305, 308, 313, 316, 317, 322, 324, 327, 330, 332, 332, 338, 339, 340, 342, 346, 347, 350, 353, 356, 358, 360, 360, 362, 368, 370, 371, 373, 376, 377, 377, 378, 382, 385, 391, 394, 396, 402, 406, 408, 411, 414, 414, 420, 424, 435, 549, 556, 556, 556, 560, 562, 565, 566, 568, 569, 576, 577, 607, 617, 618, 619, 619, 622, 629, 629, 633, 634, 634, 641, 641, 644, 648, 649, 659, 663, 667, 668, 735, 740, 765, 767], "frequencies_at_zone_boundary_cm-1": {"q = (1/2, 0, 0)": [36, 37, 38, 39, 62, 64, 70, 76, 81, 82, 84, 89, 90, 90, 92, 92, 96, 97, 101, 102, 103, 104, 104, 106, 108, 109, 110, 110, 112, 113, 116, 116, 123, 123, 126, 127, 128, 132, 132, 134, 134, 135, 139, 141, 142, 143, 143, 144, 145, 148, 152, 152, 155, 157, 158, 159, 160, 163, 168, 170, 172, 176, 178, 179, 180, 183, 193, 196, 209, 209, 214, 215, 235, 237, 240, 245, 246, 247, 251, 257, 268, 269, 271, 273, 276, 278, 278, 279, 286, 287, 288, 289, 292, 293, 296, 299, 301, 303, 305, 306, 316, 317, 317, 318, 324, 329, 329, 332, 335, 335, 340, 341, 342, 346, 347, 349, 355, 356, 358, 361, 362, 364, 366, 368, 370, 374, 375, 375, 381, 381, 382, 387, 388, 388, 398, 399, 406, 410, 411, 414, 416, 418, 430, 430, 553, 554, 556, 557, 561, 561, 565, 566, 569, 569, 577, 577, 609, 615, 617, 619, 621, 622, 629, 631, 632, 633, 635, 637, 641, 643, 650, 652, 660, 664, 664, 667, 738, 738, 765, 767], "q = (0, 0, 1/2)": [49, 49, 51, 51, 71, 71, 74, 74, 78, 78, 81, 81, 89, 89, 92, 92, 96, 96, 102, 102, 103, 103, 107, 107, 112, 112, 113, 113, 114, 114, 119, 119, 120, 120, 124, 124, 127, 127, 130, 130, 133, 133, 137, 137, 140, 140, 142, 142, 150, 150, 152, 152, 155, 155, 160, 160, 167, 167, 169, 169, 172, 172, 179, 179, 179, 179, 184, 184, 212, 212, 219, 219, 233, 233, 238, 238, 252, 252, 254, 254, 260, 260, 268, 268, 276, 276, 283, 283, 284, 284, 289, 289, 292, 292, 295, 295, 299, 299, 307, 307, 314, 314, 319, 319, 326, 326, 330, 330, 339, 339, 341, 341, 342, 342, 350, 350, 352, 352, 360, 360, 364, 364, 366, 366, 369, 369, 374, 374, 378, 378, 386, 386, 396, 396, 401, 401, 404, 404, 417, 417, 419, 419, 423, 423, 541, 541, 545, 545, 559, 559, 560, 560, 570, 570, 571, 571, 608, 608, 614, 614, 627, 627, 631, 631, 634, 634, 635, 635, 643, 643, 651, 651, 661, 661, 664, 664, 752, 752, 755, 755], "q = (1/2, 0, 1/2)": [55, 55, 58, 58, 58, 58, 63, 63, 83, 83, 87, 87, 90, 90, 95, 95, 100, 100, 102, 102, 103, 103, 105, 105, 109, 109, 112, 112, 116, 116, 119, 119, 120, 120, 125, 125, 126, 126, 131, 131, 134, 134, 136, 136, 138, 138, 140, 140, 150, 150, 153, 153, 155, 155, 160, 160, 168, 168, 170, 170, 172, 172, 176, 176, 179, 179, 187, 187, 210, 210, 219, 219, 234, 234, 240, 240, 245, 245, 258, 258, 265, 265, 269, 269, 273, 273, 275, 275, 285, 285, 288, 288, 294, 294, 296, 296, 300, 300, 305, 305, 314, 314, 322, 322, 326, 326, 331, 331, 334, 334, 342, 342, 347, 347, 350, 350, 351, 351, 357, 357, 365, 365, 367, 367, 369, 369, 372, 372, 381, 381, 385, 385, 396, 396, 399, 399, 408, 408, 410, 410, 422, 422, 426, 426, 541, 541, 545, 545, 559, 559, 560, 560, 570, 570, 570, 570, 608, 608, 614, 614, 627, 627, 631, 631, 633, 633, 635, 635, 644, 644, 650, 650, 662, 662, 664, 664, 752, 752, 755, 755], "q = (0, 1/2, 1/2)": [62, 62, 72, 72, 79, 79, 82, 82, 83, 83, 85, 85, 89, 89, 92, 92, 94, 94, 96, 96, 102, 102, 102, 102, 105, 105, 109, 109, 111, 111, 116, 116, 116, 116, 120, 120, 120, 120, 126, 126, 133, 133, 133, 133, 144, 144, 150, 150, 153, 153, 160, 160, 168, 168, 168, 168, 172, 172, 175, 175, 177, 177, 183, 183, 188, 188, 204, 204, 210, 210, 224, 224, 228, 228, 240, 240, 245, 245, 259, 259, 261, 261, 266, 266, 269, 269, 272, 272, 280, 280, 282, 282, 289, 289, 295, 295, 305, 305, 316, 316, 318, 318, 326, 326, 327, 327, 329, 329, 336, 336, 340, 340, 348, 348, 349, 349, 352, 352, 357, 357, 359, 359, 370, 370, 373, 373, 376, 376, 382, 382, 388, 388, 402, 402, 405, 405, 409, 409, 413, 413, 419, 419, 435, 435, 546, 546, 549, 549, 555, 555, 561, 561, 563, 563, 565, 565, 612, 612, 622, 622, 627, 627, 630, 630, 632, 632, 637, 637, 643, 643, 650, 650, 659, 659, 662, 662, 736, 736, 741, 741], "q = (1/2, 1/2, 1/2)": [67, 67, 68, 68, 77, 77, 79, 79, 85, 85, 85, 85, 87, 87, 91, 91, 95, 95, 98, 98, 100, 100, 100, 100, 106, 106, 108, 108, 114, 114, 116, 116, 117, 117, 121, 121, 125, 125, 125, 125, 135, 135, 138, 138, 140, 140, 140, 140, 159, 159, 163, 163, 168, 168, 169, 169, 172, 172, 172, 172, 178, 178, 179, 179, 193, 193, 197, 197, 217, 217, 218, 218, 232, 232, 236, 236, 253, 253, 253, 253, 261, 261, 263, 263, 273, 273, 273, 273, 279, 279, 284, 284, 289, 289, 291, 291, 310, 310, 312, 312, 319, 319, 322, 322, 331, 331, 332, 332, 337, 337, 340, 340, 346, 346, 350, 350, 352, 352, 356, 356, 361, 361, 366, 366, 374, 374, 378, 378, 383, 383, 385, 385, 400, 400, 402, 402, 410, 410, 414, 414, 428, 428, 429, 429, 548, 548, 548, 548, 558, 558, 558, 558, 564, 564, 565, 565, 615, 615, 619, 619, 627, 627, 628, 628, 635, 635, 636, 636, 648, 648, 650, 650, 657, 657, 661, 661, 737, 737, 740, 740], "q = (0, 1/2, 0)": [70, 70, 73, 73, 77, 77, 81, 81, 84, 84, 85, 85, 86, 86, 89, 89, 90, 90, 93, 93, 98, 98, 99, 99, 107, 107, 110, 110, 113, 113, 115, 115, 117, 117, 123, 123, 124, 124, 130, 130, 134, 134, 135, 135, 138, 138, 147, 147, 156, 156, 157, 157, 166, 166, 172, 172, 173, 173, 176, 176, 177, 177, 184, 184, 187, 187, 192, 192, 216, 216, 218, 218, 229, 229, 242, 242, 245, 245, 258, 258, 260, 260, 265, 265, 274, 274, 277, 277, 278, 278, 282, 282, 286, 286, 293, 293, 306, 306, 310, 310, 317, 317, 321, 321, 326, 326, 329, 329, 332, 332, 340, 340, 344, 344, 349, 349, 353, 353, 358, 358, 367, 367, 370, 370, 374, 374, 376, 376, 383, 383, 387, 387, 391, 391, 408, 408, 412, 412, 416, 416, 424, 424, 429, 429, 542, 542, 545, 545, 551, 551, 556, 556, 562, 562, 564, 564, 616, 616, 620, 620, 624, 624, 631, 631, 633, 633, 642, 642, 647, 647, 650, 650, 654, 654, 661, 661, 734, 734, 741, 741], "q = (1/2, 1/2, 0)": [71, 71, 74, 74, 76, 76, 81, 81, 82, 82, 85, 85, 87, 87, 88, 88, 90, 90, 94, 94, 96, 96, 98, 98, 108, 108, 111, 111, 113, 113, 114, 114, 118, 118, 123, 123, 127, 127, 129, 129, 130, 130, 131, 131, 146, 146, 147, 147, 154, 154, 158, 158, 168, 168, 171, 171, 173, 173, 175, 175, 179, 179, 181, 181, 189, 189, 191, 191, 215, 215, 217, 217, 230, 230, 242, 242, 248, 248, 256, 256, 262, 262, 264, 264, 273, 273, 275, 275, 279, 279, 282, 282, 288, 288, 291, 291, 309, 309, 309, 309, 315, 315, 322, 322, 327, 327, 329, 329, 332, 332, 337, 337, 346, 346, 349, 349, 355, 355, 360, 360, 364, 364, 366, 366, 375, 375, 376, 376, 384, 384, 390, 390, 396, 396, 399, 399, 413, 413, 419, 419, 424, 424, 427, 427, 542, 542, 545, 545, 551, 551, 556, 556, 562, 562, 564, 564, 616, 616, 621, 621, 624, 624, 630, 630, 634, 634, 636, 636, 649, 649, 651, 651, 655, 655, 661, 661, 736, 736, 739, 739]}, "dispersion_cm-1": {"(ζ, 0, 0)": {"ζ = 0": [0, 0, 0, 64, 67, 67, 70, 77, 81, 85, 86, 86, 90, 92, 94, 95, 98, "…", 668, 735, 740, 765, 767], "ζ = 1/4*": [19, 20, 33, 52, 55, 71, 74, 81, 81, 82, 87, 87, 89, 92, 92, "…", 668, 736, 740, 765, 767], "ζ = 1/2": [36, 37, 38, 39, 62, 64, 70, 76, 81, 82, 84, 89, 90, 90, 92, "…", 667, 738, 738, 765, 767]}, "(0, ζ, 0)": {"ζ = 0": [0, 0, 0, 64, 67, 67, 70, 77, 81, 85, 86, 86, 90, 92, 94, 95, 98, "…", 668, 735, 740, 765, 767], "ζ = 1/4*": [42, 46, 60, 66, 67, 72, 78, 78, 82, 84, 85, 87, 88, 90, 93, 93, "…", 664, 727, 742, 754, 758], "ζ = 1/2": [70, 70, 73, 73, 77, 77, 81, 81, 84, 84, 85, 85, 86, 86, 89, 89, 90, 90, 93, 93, 98, 98, 99, 99, 107, 107, 110, 110, 113, 113, "…", 650, 650, 654, 654, 661, 661, 734, 734, 741, 741]}, "(0, 0, ζ)": {"ζ = 0": [0, 0, 0, 64, 67, 67, 70, 77, 81, 85, 86, 86, 90, 92, 94, 95, 98, "…", 668, 735, 740, 765, 767], "ζ = 1/4*": [26, 26, 48, 65, 65, 67, 69, 75, 76, 78, 85, 86, 88, 89, 93, "…", 667, 741, 745, 761, 764], "ζ = 1/2": [49, 49, 51, 51, 71, 71, 74, 74, 78, 78, 81, 81, 89, 89, 93, 93, 96, 96, 102, 102, 103, 103, 107, 107, 112, 112, 113, 113, 114, 114, "…", 651, 651, 661, 661, 664, 664, 752, 752, 755, 755]}}, "density_of_states": {"bin_width_cm-1": 40, "percent_of_modes": [0, 4, 14, 11, 8, 4, 7, 8, 10, 8, 5, 0, 0, 3, 3, 7, 5, 0, 2, 0]}, "mean_frequency_cm-1": 309, "mean_frequency_by_element_cm-1": {"Sr": 123, "Ca": 275, "Ir": 196, "O": 399}, "debye_temperature_of_the_mean_frequency_K": 592, "widest_gap_cm-1": 105, "branch_groups": [{"branches": 144, "range_cm-1": [0, 435], "kinetic_energy_percent": {"O": 51, "Sr": 25, "Ir": 16}}, {"branches": 12, "range_cm-1": [540, 577], "kinetic_energy_percent": {"O": 97}}, {"branches": 20, "range_cm-1": [606, 668], "kinetic_energy_percent": {"O": 95}}, {"branches": 4, "range_cm-1": [725, 767], "kinetic_energy_percent": {"O": 96}}], "zero_point_energy_meV_per_atom": 57.4, "vibrational_free_energy_meV_per_atom": {"50 K": 57, "100 K": 55, "200 K": 44, "298 K": 24, "600 K": -75, "1000 K": -261}, "vibrational_entropy_J_per_K_mol_atoms": {"50 K": 1.8, "100 K": 6.4, "200 K": 15.6, "298 K": 23.0, "600 K": 38.4, "1000 K": 50.7}, "isochoric_heat_capacity_J_per_K_mol_atoms": {"50 K": 4.0, "100 K": 9.7, "200 K": 16.8, "298 K": 20.2, "600 K": 23.5, "1000 K": 24.4}, "isochoric_specific_heat_at_298_K_J_per_g_K": 0.364, "mean_on_site_force_constant_N_per_m": {"Sr": 91, "Ca": 191, "Ir": 643, "O": 179}, "rms_displacement_along_one_axis_at_298_K_Å": {"Sr": 0.09, "Ca": 0.068, "Ir": 0.055, "O": 0.091}, "rms_displacement_along_one_axis_at_0_K_Å": {"Sr": 0.042, "Ca": 0.042, "Ir": 0.025, "O": 0.059}, "rms_displacement_by_axis_at_298_K_Å": {"Sr": {"a": 0.09, "b": 0.092, "c": 0.088}, "Ca": {"a": 0.067, "b": 0.069, "c": 0.068}, "Ir": {"a": 0.054, "b": 0.056, "c": 0.054}, "O": {"a": 0.09, "b": 0.094, "c": 0.09}}}, "ground_state": {"method": "r²SCAN", "program": "dft", "energy_above_hull_meV_per_atom": 6, "magnetic_order": "ferromagnetic", "kind_of_order_is_decided_in_this_method": false}, "notes_on_the_results": {"notes": ["The zone's boundary is listed only where a wave doubles the cell. The softest mode there has 42% of its kinetic energy on Ir, 35% on Sr and 18% on O, and moves the atoms mostly along c.", "It's calculated as a metal, without LO–TO splitting, so if the real crystal has a gap, the top of each band of modes may be too low.", "The forces are those of its calculated ferromagnetic order at 0 K.", "The remaining notes are on the crystal's structure and ground state.", "The magnetic order is undecided, since the lowest states are too close to rank with confidence.", "By the formula's charges, its Ir has four 5d electrons, and in an octahedron spin–orbit coupling usually leaves such an ion with no moment (J = 0). So the real crystal may well have no moments on Ir, and no order of them. In our tests K₂OsBr₆ and Ba₂YIrO₆ kept their moments even with the coupling, though both are really non-magnetic (Warzanowski et al., doi:10.1103/PhysRevB.108.125120, 2023; and Hammerath et al., arXiv:1707.06027, 2017)."]}, "run_times": {"this_property": ["r²SCAN single point, 419 runs (spin-polarised): from 74 s (60 atoms, 64 k-points) to 29 min (120 atoms, 32 k-points) on 16 vCPUs, summing to 54 h.", "phonopy, phonon spectrum and thermal properties from given force constants (60 atoms): 7 s on 4 vCPUs (Intel Xeon).", "phonopy, phonon density of states from given force constants (60 atoms): 2 s on 4 vCPUs (Intel Xeon).", "phonopy, phonon dispersion from given force constants (60 atoms): 2 s on 4 vCPUs (Intel Xeon).", "Together these used 860 vCPU-hours."]}}